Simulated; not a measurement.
{"formula": "Fe2RuI8", "space_group": "C2/m", "property": "refractive index and optical absorption", "method": {"name": "r²SCAN+U+rVV10 by independent particles, moved to HSE06's gap, without excitons, local fields, phonons or spin–orbit coupling", "program": "dft", "known_error": "We have no test on magnets, and in our tests on 54 other crystals with direct gaps over 1.2 eV, it missed the refractive index measured below the gap by 3% on average."}, "notes": ["Spin–orbit coupling, which is left out, may change the gap and this spectrum.", "HSE06 can hold up moments and open a false gap in a compound that is really a metal, as many with one d electron or a mixed valence are.", "The onsets share the error of HSE06's gap. In our tests on 44 magnetic insulators of 3d metals, HSE06 missed the measured gap, mostly an edge of absorption, by 0.7 eV on average, and was usually too wide.", "The remaining notes are on the crystal's structure and ground state.", "The magnetic orders were compared without spin–orbit coupling, which is strong on Ru, and can change which is lowest.", "r²SCAN+U+rVV10 can choose the wrong magnetic order, or give one to a crystal that really has none."], "caution": "Some of these results are doubtful; see the notes after them.", "structure": {"cell": {"a": 14.138, "b": 8.467, "c": 6.591, "beta": 89.82}, "sites": [["Fe", "4i", 0.1606, 0, 0.3856], ["Ru", "2a", 0, 0, 0], ["I", "4i", 0.1632, 0, 0.7823], ["I", "4i", 0.3347, 0, 0.3006], ["I", "8j", 0.0727, 0.2377, 0.2314]], "relaxed_in": "r²SCAN+U+rVV10 (U = 2.5 eV on Fe)", "starting_structure": "a calculated one from the Alexandria database"}, "values": {"refractive_index_at_long_wavelengths": 2.52, "electronic_permittivity": 6.41, "refractive_index_at_589_nm": 2.77, "refractive_index_at_589_nm_by_polarisation": {"at 41° from c": 2.16, "along b": 2.39, "at 41° from a": 3.76}, "birefringence_at_long_wavelengths": 0.498, "birefringence_at_589_nm": 1.608, "abbe_number": null, "onset_of_direct_absorption_at_1_per_μm_eV": 1.68, "onset_above_band_gap_eV": 0.26, "onset_of_direct_absorption_at_10_per_μm_eV": 1.91, "direct_absorption_at_589_nm_per_μm": 6.5, "efficiency_of_an_ideal_solar_cell_0.5_μm_thick_by_direct_absorption_percent": 25.4}, "ground_state": {"method": "r²SCAN+U+rVV10", "program": "dft", "energy_above_hull_meV_per_atom": 101, "magnetic_order": "antiferromagnetic"}, "notes_on_the_results": {"notes": ["Every transition is moved up by 1.06 eV, which makes the least direct gap 1.44 eV, as in HSE06. The band gap in HSE06 is 1.42 eV, and without phonons nothing is absorbed between the two.", "The transition across r²SCAN+U+rVV10's least direct gap is forbidden or nearly so: its Kane energy 2|p|²/m is under 0.01 eV. No transition at that point up to 3.0 eV higher has a mean Kane energy of 1 eV.", "Some polarisation reaches 1 per μm at 1.50 eV, and at 1.89 eV all of them do, a spread of 0.39 eV. The first polarisation lies along b and the last along b, 0° apart. In between, the strongest absorption falls back to 0.33 per μm, at 1.64 eV.", "Up to 8 eV, the mean ε₂, smoothed by 0.1 eV, has peaks of 6.1 at 2.4 eV and 6.1 at 3.7 eV.", "Light of 589 nm lies above the direct gap, so the index there is the real part of a complex one, which we haven't tested and which can change fast with the wavelength. The mean index doesn't rise from 656 nm to 486, where it is 3.34 and 2.07, so it has no Abbe number.", "The mean indices, the absorption, its onsets and the efficiency are from n and k averaged over the three principal polarisations, whose permittivities are the eigenvalues of the complex tensor. The electronic permittivity is the mean of those eigenvalues in the static limit, and so needn't be the mean index squared. At 589 nm the three polarisations have indices of 2.16, 2.39 and 3.76, and coefficients 4πk/λ of 16, 2.7 and 0.92 per μm. The onsets that are given for single polarisations are for linear ones, which needn't be these. Where the polarisations differ much, a real film or powder can be far from their mean, depending on its grains' size and orientation.", "Sunlight (AM1.5G) offers 32.1 mA/cm² above the band gap of 1.42 eV, of which a film 500 nm thick on a mirror, with no reflection at its front, absorbs 24.8. With only the radiative loss of a perfect absorber with that gap, a film's efficiency would be 25.4%. That is as uncertain as the absorption near the edge.", "The shift exceeds the gap that it corrects, so the strength of the absorption near the edge is uncertain. Where that absorption is strong, the index is uncertain too, even at long wavelengths. In a magnet one shift for all transitions is crude, and those within an ion's own shell, which colour many such crystals, are missing. Local fields would lower the index and the absorption most for light polarised perpendicular to its chains. If p, d or f levels of I form a band edge, spin–orbit coupling mixes them, which can brighten a weak or forbidden transition, though not one that parity forbids, and can shrink the spread between polarisations.", "The remaining notes are on the crystal's structure and ground state.", "The ground state's band edges weren't searched for again with spin–orbit coupling, so its gap with that may be too wide.", "The crystal has moments on Ru, which has no U, and in our tests on such compounds the gap in r²SCAN+U+rVV10 was typically a third of HSE06's."]}, "run_times": {"this_property": ["HSE06 single point with band energies (22 atoms, 18 k-points, bands at 6 k-points, spin-polarised): 2.6 min on 32 vCPUs (Intel Xeon).", "r²SCAN+U+rVV10 single point with independent-particle optics (22 atoms, 48 k-points, 24-point k-mesh for the optics, 348 bands, k·p interpolation between the k-points, spin-polarised): 2.3 min on 16 vCPUs (AMD EPYC).", "r²SCAN+U+rVV10 single point with independent-particle optics (22 atoms, 48 k-points, 1 k-point for the optics, 60 empty bands, spin-polarised): 2.5 min on 16 vCPUs (Intel Xeon).", "Together these used 2.7 vCPU-hours."]}}